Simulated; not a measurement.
{"formula": "NaCuRhF6", "space_group": "P4_2nm", "property": "relaxed structure and formation energy", "method": {"name": "r²SCAN", "program": "dft", "known_error": "On oxides and halides in our tests, it missed measured formation enthalpies by 0.07 eV per atom and volumes by 1% on average. Its competing phases and elements may have used any of our builds. Put on one zero, their energies agreed within 0.13 meV per atom in nine of ten, but about one magnetic run in fifty ended in another state."}, "notes": ["A learned potential took the relaxation's first steps, and DFT finished it. No distortion of lower symmetry was looked for, except any that an order of spins or orbitals brings, so the crystal may be unstable against one.", "The hull is built from a list of measured and predicted phases of these elements, in the same method. Most of those were relaxed by a learned potential and then loosely by DFT, which in a few left the potential's cell as it was.", "In our tests the cohesive energies of 22 transition metals missed by 0.4 eV per atom on average, and a compound carries its elements' errors in proportion.", "A label such as F1 counts that element's sites, in the structure's order.", "The formation energy is relative to bcc Na, fcc Cu, fcc Rh and F₂ molecules.", "Our list of phases has no other structure of this formula, so none was compared.", "Its gap is called direct or indirect in the zone of the magnetic cell, which is twice as large as the crystal's primitive cell and folds its bands.", "r²SCAN can choose the wrong magnetic order, or give one to a crystal that really has none."], "caution": "Some of these results are doubtful; see the notes after them.", "values": {"formation_energy_eV_per_atom": -2.081, "energy_above_hull_meV_per_atom": 25, "cohesive_energy_eV_per_atom": 3.82, "band_gap_eV": 0.63, "gap_is_direct": true, "least_direct_gap_eV": 0.63, "density_g_per_cm3": 4.62, "volume_Å3_per_atom": 12.12, "magnetic_order": "antiferromagnetic", "kind_of_order_is_decided_in_this_method": false, "net_moment_μB_per_formula_unit": 0.0, "dimensions_of_bonding": 3, "is_polar": true, "nearest_neighbours_Å": {"Cu–F": 1.95, "Rh–F": 1.96, "Na–F": 2.15}, "neighbours": {"Na": "6 F (2 at 2.15, 2 at 2.19 and 2 at 2.22 Å) [NaF₆ octahedron, angles 79 to 101°]", "Cu": "6 F (2 at 1.95, 2 at 2.04 and 2 at 2.14 Å) [CuF₆ octahedron, uneven bonds, angles 69 to 102°]", "Rh": "6 F (2 at 1.96, 2 at 1.97 and 2 at 2.04 Å) [RhF₆ octahedron, angles 77 to 98°]", "F1": "1 Rh at 1.96 Å, 1 Cu at 2.14 Å and 1 Na at 2.15 Å", "F2": "1 Cu at 1.95 Å, 1 Rh at 2.04 Å and 1 Na at 2.22 Å", "F3": "1 Rh at 1.97 Å, 1 Cu at 2.04 Å and 1 Na at 2.19 Å"}, "shortest_distances_of_other_pairs_Å": {"Na–Cu": 3.18, "Na–Rh": 3.18, "Cu–Rh": 3.3}, "lowest_mixture_of_other_formulas": [{"formula": "NaRhF4", "space_group": "P2_1/c", "share_of_atoms": 0.667, "formation_energy_eV_per_atom": -2.243, "structure_is_by_analogy": true}, {"formula": "CuF2", "space_group": "P2_1/c", "share_of_atoms": 0.333, "formation_energy_eV_per_atom": -1.833, "structure_is_from": "the Materials Project"}], "energy_above_that_mixture_meV_per_atom": 25}, "structure": {"cell": {"a": 4.753, "c": 9.661}, "sites": [["Na", "2a", 0, 0, 0], ["Cu", "2a", 0, 0, 0.3291], ["Rh", "2a", 0, 0, 0.6704], ["F", "4c", 0.1811, 0.1811, 0.5117], ["F", "4c", 0.2104, 0.2104, 0.8231], ["F", "4c", 0.2069, 0.2069, 0.1751]], "relaxed_in": "r²SCAN", "before_relaxation": {"source": "a calculated one from the Alexandria database", "space_group": "P4_2nm", "cell": {"a": 4.866, "c": 9.784}, "sites": [["Na", "2a", 0, 0, 0], ["Cu", "2a", 0, 0, 0.3278], ["Rh", "2a", 0, 0, 0.6689], ["F", "4c", 0.18, 0.18, 0.5089], ["F", "4c", 0.2023, 0.2023, 0.8192], ["F", "4c", 0.2094, 0.2094, 0.1741]]}}, "notes_on_the_results": {"notes": ["Through its 6 F, Na shares edges with 1 Cu and 1 Rh, and corners with 4 Cu and 4 Rh. Through its 6 F, Cu shares edges with 1 Na and 1 Rh, and corners with 4 Na and 4 Rh. Through its 6 F, Rh shares edges with 1 Na and 1 Cu, and corners with 4 Na and 4 Cu.", "The magnetic order is undecided, since the lowest states are too close to rank with confidence.", "The gap depends on the order: in r²SCAN and on the same k-points, another state, with a net moment of 1.0 μB per formula unit, has a gap that is 0.26 eV narrower.", "Without a U, the gap in r²SCAN of a compound with moments on an open d shell can be several times too narrow."]}, "run_times": {"relaxation_and_ground_state": ["The learned potential PET-MAD, first guess at the structure, which DFT may not use (18 atoms): 20 s on 4 vCPUs (Intel Xeon).", "r²SCAN single point, 7 runs (18 atoms): from 14 s (100 k-points, light settings) to 49 s (192 k-points, spin-polarised) on 4 vCPUs (Intel Xeon), summing to 3.4 min.", "r²SCAN single point, 8 runs (spin-polarised): from 12 s (18 atoms, 256 k-points) to 63 s (36 atoms, 75 k-points, light settings) on 16 vCPUs, summing to 3.8 min.", "r²SCAN relaxation (18 atoms, 100 k-points, spin-polarised, 6 steps): 21 s on 16 vCPUs (Intel Xeon).", "r²SCAN single point with band energies, 2 runs (36 atoms, 96 k-points, spin-polarised): 76 s (bands at 11 k-points) and 2.2 min (bands at 87 k-points) on 16 vCPUs (Intel Xeon).", "Together these used 2.3 vCPU-hours."]}}